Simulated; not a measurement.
{"formula": "LaAgTa2O7", "space_group": "I-4m2", "property": "piezoelectric response", "method": {"name": "r²SCAN, from the Berry phases and stresses of strained cells, the Born charges and the vibrations at Γ, at 0 K", "program": "dft", "known_error": "In our tests of r²SCAN on three crystals like wurtzite, d₃₃ was 2 to 20% from the measured one, and a soft crystal's coefficients, or those whose electrons' and atoms' parts largely cancel, can be much further off."}, "notes": ["The coefficients are the independent ones of one domain, in Voigt's notation, with x along a and y in the plane of a and b. e is for a held strain, and d for a free crystal. Both change sign in the inverted crystal.", "The values leave out spin–orbit coupling.", "The remaining notes are on the crystal's structure and ground state.", "r²SCAN puts Cu's and Ag's filled d levels too high, so such a compound's gap is typically 0.8 to 1.5 eV too narrow, and can close.", "With spin–orbit coupling a gap in r²SCAN is usually too narrow, so it needn't be nearer the real one than the gap without."], "caution": "Some of these results are doubtful; see the notes after them.", "values": {"largest_longitudinal_e_C_per_m2": 0.48, "largest_longitudinal_d_pC_per_N": null, "largest_shear_d_pC_per_N": null, "size_of_hydrostatic_d_pC_per_N": 0.0, "largest_longitudinal_g_mV_m_per_N": null, "largest_thickness_coupling_k2_percent": 0.5, "largest_shear_thickness_coupling_k2_percent": null, "largest_clamped_film_e31f_C_per_m2": null, "largest_harvesting_figure_GPa": null, "e_C_per_m2": {"e15": 0.53, "e31": 0.18}, "d_pC_per_N": null, "elastic_constants_GPa": {"C11": 293, "C12": 35.3, "C13": 76.6, "C33": 121, "C44": 7.4, "C66": 65.8}}, "structure": {"cell": {"a": 3.886, "c": 21.496}, "sites": [["Ag", "2a", 0, 0, 0], ["La", "2c", 0, 0.5, 0.25], ["Ta", "4f", 0, 0.5, 0.6446], ["O", "2d", 0, 0.5, 0.75], ["O", "4e", 0, 0, 0.1637], ["O", "4e", 0, 0, 0.3352], ["O", "4f", 0, 0.5, 0.5613]], "relaxed_in": "r²SCAN", "starting_structure": "a calculated one from the Materials Project"}, "ground_state": {"method": "r²SCAN", "program": "dft", "energy_above_hull_meV_per_atom": 57, "magnetic_order": "none"}, "notes_on_the_results": {"notes": ["Strain coefficients, for a free crystal, as calculated but too unsure to count: d₁₅ = 71.4 and d₃₁ = 0.7 pC/N.", "The longitudinal e is largest in size along (x, y, z) = (0.82, 0.00, 0.58), at +0.48 C/m². Of that, −0.11 comes from the electrons with the atoms held, and +0.59 from the atoms' shifts, to which the vibration at 72 cm⁻¹ (62% La, 22% Ta and 15% O, by kinetic energy) gives +1.04.", "A plate's most nearly longitudinal thickness vibration has a coupling k² of up to 0.5%, with the plate's normal along (x, y, z) = (0.60, 0.00, 0.80). Along it, the static permittivity with the cell held is 25.1, and the stiffness against stretching is 130 GPa. A shear thickness vibration's k² is too unsure to count as a result, since a small error in the forces would change it by more than a quarter.", "A clamped film's transverse coefficient e₃₁,f is too unsure to count as a result, since a small error in the forces would change it by more than a quarter.", "The strain coefficients d are too unsure to count one by one, since together they would change by more than a quarter with C₁₁, C₂₂, … C₆₆ each 1 GPa stiffer and the vibrations stiffer by their likely error. Most of that change comes from the vibrations, the lowest of which is at 44 cm⁻¹. So stiffened, the largest longitudinal d would be 13.2 pC/N, a plate's largest voltage coefficient g would be 46.0 mV m/N and the largest shear coefficient would be 33.5 pC/N. The crystal isn't polar, so an equal pressure on all sides gives no polarisation.", "Those oversensitive figures came out as follows: the shear k² 8.1%, e₃₁,f 1.04 C/m², e₃₁,f²/ε 2.7 GPa, the largest longitudinal d 27.7 pC/N, a plate's largest g 90.0 mV m/N and the largest shear coefficient 71.4 pC/N."]}, "run_times": {"this_property": ["r²SCAN DFPT Γ-point phonons, permittivity and Born charges with their ground state (11 atoms, 100 k-points, further k-points of its own for the field's response): 62 s on 16 vCPUs (Intel Xeon).", "r²SCAN single point with Berry-phase polarisation (11 atoms, 9×9×9 k-mesh): 50 s on 4 vCPUs (Intel Xeon).", "r²SCAN single point with Berry-phase polarisation, 4 runs (11 atoms, 9×9×9 k-mesh): 19 to 23 s each on 16 vCPUs (Intel Xeon), summing to 87 s.", "Together these used 43 vCPU-minutes."]}}